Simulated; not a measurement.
{"formula": "UAl3", "space_group": "Pm-3m", "property": "relaxed structure and ground state", "method": {"name": "BLYP", "program": "dft", "in_general": "The crystal is relaxed with density functional theory in a plane-wave PAW code, using BLYP, a GGA functional, with spin. DFT starts from a learned potential's guess (PET-MAD or PET-OMat) where that lies near the starting structure, and from the starting structure too where the guess goes far. A few collinear magnetic orders are tried wherever a moment survives, and the relaxation keeps the starting symmetry unless such an order lowers it. All this is at 0 K, for perfectly ordered crystals, without zero-point energy, spin–orbit coupling, a Hubbard U or long-range dispersion forces.", "caveats": ["The moments on uranium are the spins alone, without the orbital moment, which opposes the spin and is usually as large or larger. The real moments on uranium, and their order, may be quite different, and in many such metals they vanish.", "Spin–orbit coupling, which is left out, splits the 5f bands of uranium, and DFT can miss strong correlation in them, so the real states at the Fermi level may be quite different."]}, "notes": ["The moments on uranium are the spins alone, without the orbital moment, which opposes the spin and is usually as large or larger. The real moments on uranium, and their order, may be quite different, and in many such metals they vanish.", "Uranium has no stable isotope, so this crystal is radioactive."], "caution": "Some of these results are doubtful; see the notes after them.", "values": {"volume_Å3_per_atom": 20.56, "density_g_per_cm3": 6.44, "formation_energy_eV_per_atom": -0.259, "band_gap_eV": 0.0, "magnetic_order": "antiferromagnetic", "net_spin_moment_μB_per_formula_unit": 0.0, "largest_atomic_spin_moment_μB": 2.14}, "structure": {"cell": {"a": 4.349}, "sites": [["U", "1a", 0, 0, 0], ["Al", "3c", 0, 0.5, 0.5]], "relaxed_in": "BLYP", "starting_structure": "a calculated one from the Materials Project", "before_relaxation": {"space_group": "Pm-3m", "cell": {"a": 4.28}, "sites": [["U", "1a", 0, 0, 0], ["Al", "3c", 0, 0.5, 0.5]]}}, "notes_on_the_results": {"notes": ["Relaxed UAl₃: space group Pm-3m, 4 atoms in the primitive cell, 20.56 Å³ per atom, 6.44 g/cm³", "Neighbours: U has 12 Al at 3.08 Å [cuboctahedron]. Al has 4 U at 3.08 Å and 8 Al at 3.08 Å [cuboctahedron].", "Formation energy: −0.259 eV per atom, from α-U (space group Cmcm) and fcc Al (space group Fm-3m).", "Magnetism: antiferromagnetic, with no net moment. Spins are opposed in all of the U–U pairs at 4.35 Å and in none at 6.15 Å. The spins form alternating (111) layers, 2.5 Å apart. The moments within atomic spheres, whose radii are about 0.4 of each atom's shortest bond and so grow with it, are U ±2.14 μB.", "This is the lowest state found from five collinear starts. On the structure relaxed from parallel spins, rougher runs with fewer k-points give the states these energies in meV per U, by the share of U–U pairs that are opposed: this order (all at 4.35 Å), −117; 2/3 at 4.35 Å, −41; 1/3 at 4.35 Å, −2.2; parallel, 0. With the full k-points, and relaxed only where that promised a gain, this state lies 113 meV per U below parallel spins. Relaxing this order promised next to no gain, so its structure is the one to which the parallel start relaxed. The list leaves out the state without moments, which lies at +181.", "The fillings of the 5f orbitals in these states weren't compared, so some of the difference between them may not be a coupling of the spins. A test from parallel spins can end in the filling that they have here, and so can't rule that out.", "Band gap (BLYP): none, so it is a metal. The density of states at the Fermi level, averaged over about 0.1 eV, is 0.97 per eV per atom. Spin–orbit coupling, which is left out, splits the 5f bands of uranium, and DFT can miss strong correlation in them, so the real states at the Fermi level may be quite different."]}, "run_times": {"this_calculation": ["BLYP single point, 8 runs: from 2 s (4 atoms, 500 k-points, light settings) to 30 s (8 atoms, 8×8×8 k-mesh, spin-polarised) on 4 vCPUs, summing to 88 s.", "BLYP relaxation (4 atoms, 500 k-points, spin-polarised, 5 steps): 18 s on 4 vCPUs (Intel Xeon).", "BLYP relaxation (4 atoms, 2,916 k-points, spin-polarised, 4 steps): 11 s on 16 vCPUs (Intel Xeon).", "BLYP single point with band energies (8 atoms, 8×8×8 k-mesh, bands at 68 k-points, spin-polarised): 30 s on 4 vCPUs (Intel Xeon).", "Together these used 12 vCPU-minutes."]}}